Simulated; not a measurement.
{"formula": "CaP2O6", "space_group": "P2_1/c", "property": "infrared spectrum", "method": {"name": "r²SCAN, from the harmonic vibrations at Γ and the Born charges", "program": "dft", "known_error": "In our tests of r²SCAN on 200 measured infrared and Raman lines of 41 crystals, half of the frequencies were within 1.6% and nine in ten within 7%, soft ones worst, but no intensity was compared with a measurement."}, "notes": ["By symmetry, the optical modes are 54Ag + 54Bg, seen in Raman spectra alone; and 53Au + 52Bu, seen in infrared spectra alone.", "Only a few kinds of bond are examined in naming a mode's motion, so it may also stretch others.", "The lines are at their harmonic, transverse frequencies. Stability away from Γ wasn't calculated. Intensities are areas, averaged over directions and for a mole of the formula as it's written. A relative one has the largest as 100, and is null where symmetry forbids the line. Brackets give the direction of the field that is absorbed. Only the main shares of the kinetic energy are given.", "The remaining notes are on the crystal's structure and ground state.", "The gap in r²SCAN is typically 20 to 30% too narrow, by our tests."], "structure": {"cell": {"a": 7.002, "b": 7.732, "c": 16.988, "beta": 90.39}, "sites": [["Ca", "4e", 0.0174, 0.1348, 0.3282], ["Ca", "4e", 0.4759, 0.6132, 0.1035], ["P", "4e", 0.1403, 0.1996, 0.537], ["P", "4e", 0.2187, 0.0085, 0.145], ["P", "4e", 0.2673, 0.7138, 0.9115], ["P", "4e", 0.3717, 0.5004, 0.3051], ["O", "4e", 0.0579, 0.0658, 0.1952], ["O", "4e", 0.0819, 0.7417, 0.9626], ["O", "4e", 0.1797, 0.0548, 0.5931], ["O", "4e", 0.1948, 0.1782, 0.4531], ["O", "4e", 0.2231, 0.676, 0.6187], ["O", "4e", 0.2334, 0.1234, 0.0669], ["O", "4e", 0.24, 0.5928, 0.8436], ["O", "4e", 0.2977, 0.5926, 0.3835], ["O", "4e", 0.2994, 0.5802, 0.2312], ["O", "4e", 0.3427, 0.1886, 0.8182], ["O", "4e", 0.4084, 0.0543, 0.1916], ["O", "4e", 0.4254, 0.661, 0.9662]], "relaxed_in": "r²SCAN", "starting_structure": "a measured one from the Crystallography Open Database"}, "values": {"infrared_active_lines": 105, "strongest_line_cm-1": 1045, "its_intensity_km_per_mol": 888, "total_intensity_km_per_mol": 6438, "highest_polar_longitudinal_frequency_cm-1": 1315, "lines": [{"frequency_cm-1": 57, "symmetry": "Bg", "relative_intensity": null, "raman_active": true, "kinetic_energy": "O 71%, P 18%"}, {"frequency_cm-1": 60, "symmetry": "Au (∥ b)", "relative_intensity": 0, "raman_active": false, "kinetic_energy": "O 53%, P 30%, Ca 16%"}, {"frequency_cm-1": 63, "symmetry": "Bu (⊥ b)", "relative_intensity": 0, "raman_active": false, "kinetic_energy": "O 57%, P 31%"}, {"frequency_cm-1": 64, "symmetry": "Bg", "relative_intensity": null, "raman_active": true, "kinetic_energy": "O 56%, P 29%, Ca 15%"}, {"frequency_cm-1": 65, "symmetry": "Ag", "relative_intensity": null, "raman_active": true, "kinetic_energy": "O 55%, Ca 24%, P 22%"}, {"frequency_cm-1": 66, "symmetry": "Ag", "relative_intensity": null, "raman_active": true, "kinetic_energy": "O 82%, P 17%"}, {"frequency_cm-1": 75, "symmetry": "Au (∥ b)", "relative_intensity": 0, "raman_active": false, "kinetic_energy": "O 80%"}, {"frequency_cm-1": 84, "symmetry": "Bg", "relative_intensity": null, "raman_active": true, "kinetic_energy": "O 83%"}, {"frequency_cm-1": 85, "symmetry": "Bu (⊥ b)", "relative_intensity": 0, "raman_active": false, "kinetic_energy": "O 64%, Ca 24%"}, {"frequency_cm-1": 87, "symmetry": "Ag", "relative_intensity": null, "raman_active": true, "kinetic_energy": "O 63%, P 34%"}, {"frequency_cm-1": 87, "symmetry": "Au (∥ b)", "relative_intensity": 0, "raman_active": false, "kinetic_energy": "O 81%"}, {"frequency_cm-1": 88, "symmetry": "Bu (⊥ b)", "relative_intensity": 0, "raman_active": false, "kinetic_energy": "O 85%"}, {"frequency_cm-1": 88, "symmetry": "Bg", "relative_intensity": null, "raman_active": true, "kinetic_energy": "O 54%, P 26%, Ca 19%"}, {"frequency_cm-1": 90, "symmetry": "Ag", "relative_intensity": null, "raman_active": true, "kinetic_energy": "O 67%, P 21%"}, {"frequency_cm-1": 95, "symmetry": "Bg", "relative_intensity": null, "raman_active": true, "kinetic_energy": "O 70%, P 19%"}, {"frequency_cm-1": 106, "symmetry": "Ag", "relative_intensity": null, "raman_active": true, "kinetic_energy": "O 52%, Ca 32%, P 16%"}, {"frequency_cm-1": 111, "symmetry": "Au (∥ b)", "relative_intensity": 0, "raman_active": false, "kinetic_energy": "O 42%, Ca 39%, P 19%"}, {"frequency_cm-1": 113, "symmetry": "Au (∥ b)", "relative_intensity": 0, "raman_active": false, "kinetic_energy": "O 64%, Ca 23%"}, {"frequency_cm-1": 118, "symmetry": "Bg", "relative_intensity": null, "raman_active": true, "kinetic_energy": "O 66%, P 21%"}, {"frequency_cm-1": 119, "symmetry": "Ag", "relative_intensity": null, "raman_active": true, "kinetic_energy": "O 76%"}, {"frequency_cm-1": 124, "symmetry": "Bu (⊥ b)", "relative_intensity": 3, "raman_active": false, "kinetic_energy": "O 58%, Ca 25%, P 16%"}, {"frequency_cm-1": 127, "symmetry": "Bg", "relative_intensity": null, "raman_active": true, "kinetic_energy": "O 55%, Ca 24%, P 20%"}, {"frequency_cm-1": 127, "symmetry": "Ag", "relative_intensity": null, "raman_active": true, "kinetic_energy": "Ca 49%, O 37%"}, {"frequency_cm-1": 135, "symmetry": "Bu (⊥ b)", "relative_intensity": 0, "raman_active": false, "kinetic_energy": "O 60%, P 21%, Ca 19%"}, {"frequency_cm-1": 137, "symmetry": "Au (∥ b)", "relative_intensity": 0, "raman_active": false, "kinetic_energy": "O 46%, Ca 41%"}, {"frequency_cm-1": 140, "symmetry": "Bg", "relative_intensity": null, "raman_active": true, "kinetic_energy": "Ca 55%, O 35%"}, {"frequency_cm-1": 144, "symmetry": "Bu (⊥ b)", "relative_intensity": 0, "raman_active": false, "kinetic_energy": "O 72%, Ca 15%"}, {"frequency_cm-1": 145, "symmetry": "Ag", "relative_intensity": null, "raman_active": true, "kinetic_energy": "O 49%, Ca 34%, P 17%"}, {"frequency_cm-1": 147, "symmetry": "Au (∥ b)", "relative_intensity": 0, "raman_active": false, "kinetic_energy": "O 73%, P 16%"}, {"frequency_cm-1": 154, "symmetry": "Au (∥ b)", "relative_intensity": 0, "raman_active": false, "kinetic_energy": "O 70%, P 16%"}, {"frequency_cm-1": 155, "symmetry": "Bu (⊥ b)", "relative_intensity": 0, "raman_active": false, "kinetic_energy": "O 80%, P 18%"}, {"frequency_cm-1": 157, "symmetry": "Bg", "relative_intensity": null, "raman_active": true, "kinetic_energy": "O 58%, P 24%, Ca 18%"}, {"frequency_cm-1": 157, "symmetry": "Au (∥ b)", "relative_intensity": 0, "raman_active": false, "kinetic_energy": "O 66%, Ca 20%"}, {"frequency_cm-1": 158, "symmetry": "Ag", "relative_intensity": null, "raman_active": true, "kinetic_energy": "O 60%, P 24%, Ca 16%"}, {"frequency_cm-1": 161, "symmetry": "Bg", "relative_intensity": null, "raman_active": true, "kinetic_energy": "O 64%, P 19%, Ca 17%"}, {"frequency_cm-1": 164, "symmetry": "Bu (⊥ b)", "relative_intensity": 5, "raman_active": false, "kinetic_energy": "Ca 41%, O 41%, P 18%"}, {"frequency_cm-1": 166, "symmetry": "Ag", "relative_intensity": null, "raman_active": true, "kinetic_energy": "O 64%, Ca 20%, P 16%"}, {"frequency_cm-1": 168, "symmetry": "Bu (⊥ b)", "relative_intensity": 2, "raman_active": false, "kinetic_energy": "O 51%, Ca 38%"}, {"frequency_cm-1": 175, "symmetry": "Au (∥ b)", "relative_intensity": 0, "raman_active": false, "kinetic_energy": "O 58%, Ca 30%"}, {"frequency_cm-1": 176, "symmetry": "Ag", "relative_intensity": null, "raman_active": true, "kinetic_energy": "O 50%, Ca 41%"}, {"frequency_cm-1": 183, "symmetry": "Au (∥ b)", "relative_intensity": 0, "raman_active": false, "kinetic_energy": "O 53%, Ca 27%, P 20%"}, {"frequency_cm-1": 185, "symmetry": "Bu (⊥ b)", "relative_intensity": 0, "raman_active": false, "kinetic_energy": "O 73%, Ca 15%"}, {"frequency_cm-1": 186, "symmetry": "Bg", "relative_intensity": null, "raman_active": true, "kinetic_energy": "O 79%, P 16%"}, {"frequency_cm-1": 187, "symmetry": "Ag", "relative_intensity": null, "raman_active": true, "kinetic_energy": "O 52%, Ca 35%"}, {"frequency_cm-1": 188, "symmetry": "Bg", "relative_intensity": null, "raman_active": true, "kinetic_energy": "O 45%, Ca 42%"}, {"frequency_cm-1": 195, "symmetry": "Ag", "relative_intensity": null, "raman_active": true, "kinetic_energy": "O 55%, Ca 27%, P 18%"}, {"frequency_cm-1": 198, "symmetry": "Bg", "relative_intensity": null, "raman_active": true, "kinetic_energy": "Ca 46%, O 44%"}, {"frequency_cm-1": 198, "symmetry": "Au (∥ b)", "relative_intensity": 2, "raman_active": false, "kinetic_energy": "Ca 43%, O 39%, P 18%"}, {"frequency_cm-1": 198, "symmetry": "Bu (⊥ b)", "relative_intensity": 5, "raman_active": false, "kinetic_energy": "O 48%, Ca 44%"}, {"frequency_cm-1": 200, "symmetry": "Ag", "relative_intensity": null, "raman_active": true, "kinetic_energy": "O 57%, Ca 27%, P 16%"}, {"frequency_cm-1": 202, "symmetry": "Bg", "relative_intensity": null, "raman_active": true, "kinetic_energy": "Ca 44%, O 39%, P 17%"}, {"frequency_cm-1": 204, "symmetry": "Bu (⊥ b)", "relative_intensity": 1, "raman_active": false, "kinetic_energy": "O 53%, Ca 30%, P 17%"}, {"frequency_cm-1": 205, "symmetry": "Au (∥ b)", "relative_intensity": 0, "raman_active": false, "kinetic_energy": "O 49%, Ca 32%, P 18%"}, {"frequency_cm-1": 205, "symmetry": "Bu (⊥ b)", "relative_intensity": 3, "raman_active": false, "kinetic_energy": "O 50%, Ca 37%"}, {"frequency_cm-1": 206, "symmetry": "Ag", "relative_intensity": null, "raman_active": true, "kinetic_energy": "O 72%, P 18%"}, {"frequency_cm-1": 215, "symmetry": "Au (∥ b)", "relative_intensity": 1, "raman_active": false, "kinetic_energy": "O 55%, Ca 27%, P 18%"}, {"frequency_cm-1": 215, "symmetry": "Bg", "relative_intensity": null, "raman_active": true, "kinetic_energy": "O 61%, Ca 29%"}, {"frequency_cm-1": 217, "symmetry": "Bu (⊥ b)", "relative_intensity": 9, "raman_active": false, "kinetic_energy": "O 47%, Ca 44%"}, {"frequency_cm-1": 219, "symmetry": "Ag", "relative_intensity": null, "raman_active": true, "kinetic_energy": "O 64%, Ca 30%"}, {"frequency_cm-1": 220, "symmetry": "Bg", "relative_intensity": null, "raman_active": true, "kinetic_energy": "O 63%, Ca 28%"}, {"frequency_cm-1": 221, "symmetry": "Au (∥ b)", "relative_intensity": 0, "raman_active": false, "kinetic_energy": "O 61%, Ca 32%"}, {"frequency_cm-1": 222, "symmetry": "Ag", "relative_intensity": null, "raman_active": true, "kinetic_energy": "Ca 58%, O 34%"}, {"frequency_cm-1": 232, "symmetry": "Bg", "relative_intensity": null, "raman_active": true, "kinetic_energy": "Ca 64%, O 31%"}, {"frequency_cm-1": 232, "symmetry": "Au (∥ b)", "relative_intensity": 4, "raman_active": false, "kinetic_energy": "Ca 55%, O 39%"}, {"frequency_cm-1": 236, "symmetry": "Ag", "relative_intensity": null, "raman_active": true, "kinetic_energy": "Ca 71%, O 27%"}, {"frequency_cm-1": 237, "symmetry": "Bu (⊥ b)", "relative_intensity": 2, "raman_active": false, "kinetic_energy": "Ca 68%, O 27%"}, {"frequency_cm-1": 240, "symmetry": "Au (∥ b)", "relative_intensity": 2, "raman_active": false, "kinetic_energy": "Ca 63%, O 32%"}, {"frequency_cm-1": 240, "symmetry": "Bu (⊥ b)", "relative_intensity": 12, "raman_active": false, "kinetic_energy": "Ca 46%, O 45%"}, {"frequency_cm-1": 243, "symmetry": "Ag", "relative_intensity": null, "raman_active": true, "kinetic_energy": "Ca 73%, O 22%"}, {"frequency_cm-1": 247, "symmetry": "Bg", "relative_intensity": null, "raman_active": true, "kinetic_energy": "Ca 53%, O 41%"}, {"frequency_cm-1": 248, "symmetry": "Au (∥ b)", "relative_intensity": 20, "raman_active": false, "kinetic_energy": "Ca 64%, O 30%"}, {"frequency_cm-1": 261, "symmetry": "Bg", "relative_intensity": null, "raman_active": true, "kinetic_energy": "Ca 53%, O 41%"}, {"frequency_cm-1": 266, "symmetry": "Bu (⊥ b)", "relative_intensity": 2, "raman_active": false, "kinetic_energy": "Ca 57%, O 38%"}, {"frequency_cm-1": 287, "symmetry": "Ag", "relative_intensity": null, "raman_active": true, "kinetic_energy": "O 90%"}, {"frequency_cm-1": 289, "symmetry": "Bg", "relative_intensity": null, "raman_active": true, "kinetic_energy": "O 79%"}, {"frequency_cm-1": 291, "symmetry": "Au (∥ b)", "relative_intensity": 0, "raman_active": false, "kinetic_energy": "O 90%"}, {"frequency_cm-1": 295, "symmetry": "Bu (⊥ b)", "relative_intensity": 3, "raman_active": false, "kinetic_energy": "O 82%"}, {"frequency_cm-1": 306, "symmetry": "Ag", "relative_intensity": null, "raman_active": true, "kinetic_energy": "O 90%"}, {"frequency_cm-1": 311, "symmetry": "Au (∥ b)", "relative_intensity": 0, "raman_active": false, "kinetic_energy": "O 93%"}, {"frequency_cm-1": 314, "symmetry": "Bg", "relative_intensity": null, "raman_active": true, "kinetic_energy": "O 87%"}, {"frequency_cm-1": 315, "symmetry": "Au (∥ b)", "relative_intensity": 0, "raman_active": false, "kinetic_energy": "O 90%"}, {"frequency_cm-1": 318, "symmetry": "Bu (⊥ b)", "relative_intensity": 0, "raman_active": false, "kinetic_energy": "O 89%"}, {"frequency_cm-1": 321, "symmetry": "Ag", "relative_intensity": null, "raman_active": true, "kinetic_energy": "O 94%"}, {"frequency_cm-1": 324, "symmetry": "Bg", "relative_intensity": null, "raman_active": true, "kinetic_energy": "O 94%"}, {"frequency_cm-1": 325, "symmetry": "Bu (⊥ b)", "relative_intensity": 0, "raman_active": false, "kinetic_energy": "O 93%"}, {"frequency_cm-1": 329, "symmetry": "Au (∥ b)", "relative_intensity": 0, "raman_active": false, "kinetic_energy": "O 90%"}, {"frequency_cm-1": 330, "symmetry": "Ag", "relative_intensity": null, "raman_active": true, "kinetic_energy": "O 90%"}, {"frequency_cm-1": 336, "symmetry": "Bu (⊥ b)", "relative_intensity": 0, "raman_active": false, "kinetic_energy": "O 90%"}, {"frequency_cm-1": 339, "symmetry": "Bg", "relative_intensity": null, "raman_active": true, "kinetic_energy": "O 83%"}, {"frequency_cm-1": 349, "symmetry": "Au (∥ b)", "relative_intensity": 0, "raman_active": false, "kinetic_energy": "O 88%"}, {"frequency_cm-1": 351, "symmetry": "Bu (⊥ b)", "relative_intensity": 0, "raman_active": false, "kinetic_energy": "O 88%"}, {"frequency_cm-1": 355, "symmetry": "Ag", "relative_intensity": null, "raman_active": true, "kinetic_energy": "O 90%"}, {"frequency_cm-1": 359, "symmetry": "Bg", "relative_intensity": null, "raman_active": true, "kinetic_energy": "O 88%"}, {"frequency_cm-1": 367, "symmetry": "Ag", "relative_intensity": null, "raman_active": true, "kinetic_energy": "O 82%, P 16%"}, {"frequency_cm-1": 369, "symmetry": "Bg", "relative_intensity": null, "raman_active": true, "kinetic_energy": "O 85%"}, {"frequency_cm-1": 373, "symmetry": "Ag", "relative_intensity": null, "raman_active": true, "kinetic_energy": "O 91%"}, {"frequency_cm-1": 376, "symmetry": "Bu (⊥ b)", "relative_intensity": 1, "raman_active": false, "kinetic_energy": "O 86%"}, {"frequency_cm-1": 376, "symmetry": "Bg", "relative_intensity": null, "raman_active": true, "kinetic_energy": "O 88%"}, {"frequency_cm-1": 377, "symmetry": "Au (∥ b)", "relative_intensity": 0, "raman_active": false, "kinetic_energy": "O 85%"}, {"frequency_cm-1": 381, "symmetry": "Bu (⊥ b)", "relative_intensity": 0, "raman_active": false, "kinetic_energy": "O 89%"}, {"frequency_cm-1": 383, "symmetry": "Au (∥ b)", "relative_intensity": 0, "raman_active": false, "kinetic_energy": "O 90%"}, {"frequency_cm-1": 397, "symmetry": "Bu (⊥ b)", "relative_intensity": 5, "raman_active": false, "kinetic_energy": "O 88%"}, {"frequency_cm-1": 398, "symmetry": "Bg", "relative_intensity": null, "raman_active": true, "kinetic_energy": "O 87%"}, {"frequency_cm-1": 401, "symmetry": "Ag", "relative_intensity": null, "raman_active": true, "kinetic_energy": "O 87%"}, {"frequency_cm-1": 401, "symmetry": "Au (∥ b)", "relative_intensity": 0, "raman_active": false, "kinetic_energy": "O 86%"}, {"frequency_cm-1": 402, "symmetry": "Ag", "relative_intensity": null, "raman_active": true, "kinetic_energy": "O 87%"}, {"frequency_cm-1": 405, "symmetry": "Bg", "relative_intensity": null, "raman_active": true, "kinetic_energy": "O 86%"}, {"frequency_cm-1": 406, "symmetry": "Au (∥ b)", "relative_intensity": 0, "raman_active": false, "kinetic_energy": "O 87%"}, {"frequency_cm-1": 407, "symmetry": "Bu (⊥ b)", "relative_intensity": 0, "raman_active": false, "kinetic_energy": "O 84%, P 16%"}, {"frequency_cm-1": 409, "symmetry": "Bu (⊥ b)", "relative_intensity": 0, "raman_active": false, "kinetic_energy": "O 70%, P 30%"}, {"frequency_cm-1": 417, "symmetry": "Au (∥ b)", "relative_intensity": 0, "raman_active": false, "kinetic_energy": "O 65%, P 32%"}, {"frequency_cm-1": 417, "symmetry": "Bg", "relative_intensity": null, "raman_active": true, "kinetic_energy": "O 68%, P 31%"}, {"frequency_cm-1": 423, "symmetry": "Ag", "relative_intensity": null, "raman_active": true, "kinetic_energy": "O 65%, P 32%"}, {"frequency_cm-1": 458, "symmetry": "Bg", "relative_intensity": null, "raman_active": true, "kinetic_energy": "O 76%, P 24%"}, {"frequency_cm-1": 460, "symmetry": "Bu (⊥ b)", "relative_intensity": 13, "raman_active": false, "kinetic_energy": "O 76%, P 24%"}, {"frequency_cm-1": 461, "symmetry": "Au (∥ b)", "relative_intensity": 1, "raman_active": false, "kinetic_energy": "O 76%, P 24%"}, {"frequency_cm-1": 462, "symmetry": "Ag", "relative_intensity": null, "raman_active": true, "kinetic_energy": "O 80%, P 20%"}, {"frequency_cm-1": 463, "symmetry": "Bu (⊥ b)", "relative_intensity": 30, "raman_active": false, "kinetic_energy": "O 74%, P 26%"}, {"frequency_cm-1": 466, "symmetry": "Au (∥ b)", "relative_intensity": 2, "raman_active": false, "kinetic_energy": "O 76%, P 24%"}, {"frequency_cm-1": 470, "symmetry": "Ag", "relative_intensity": null, "raman_active": true, "kinetic_energy": "O 70%, P 29%"}, {"frequency_cm-1": 473, "symmetry": "Bg", "relative_intensity": null, "raman_active": true, "kinetic_energy": "O 73%, P 26%"}, {"frequency_cm-1": 494, "symmetry": "Ag", "relative_intensity": null, "raman_active": true, "kinetic_energy": "O 80%, P 20%"}, {"frequency_cm-1": 494, "symmetry": "Bg", "relative_intensity": null, "raman_active": true, "kinetic_energy": "O 79%, P 20%"}, {"frequency_cm-1": 499, "symmetry": "Bu (⊥ b)", "relative_intensity": 17, "raman_active": false, "kinetic_energy": "O 66%, P 33%"}, {"frequency_cm-1": 502, "symmetry": "Au (∥ b)", "relative_intensity": 0, "raman_active": false, "kinetic_energy": "O 86%"}, {"frequency_cm-1": 502, "symmetry": "Bu (⊥ b)", "relative_intensity": 0, "raman_active": false, "kinetic_energy": "O 87%"}, {"frequency_cm-1": 507, "symmetry": "Ag", "relative_intensity": null, "raman_active": true, "kinetic_energy": "O 67%, P 33%"}, {"frequency_cm-1": 509, "symmetry": "Au (∥ b)", "relative_intensity": 0, "raman_active": false, "kinetic_energy": "O 64%, P 35%"}, {"frequency_cm-1": 511, "symmetry": "Bg", "relative_intensity": null, "raman_active": true, "kinetic_energy": "O 67%, P 32%"}, {"frequency_cm-1": 512, "symmetry": "Bu (⊥ b)", "relative_intensity": 22, "raman_active": false, "kinetic_energy": "O 64%, P 35%"}, {"frequency_cm-1": 515, "symmetry": "Au (∥ b)", "relative_intensity": 17, "raman_active": false, "kinetic_energy": "O 71%, P 28%"}, {"frequency_cm-1": 522, "symmetry": "Bg", "relative_intensity": null, "raman_active": true, "kinetic_energy": "O 76%, P 23%"}, {"frequency_cm-1": 524, "symmetry": "Ag", "relative_intensity": null, "raman_active": true, "kinetic_energy": "O 76%, P 24%"}, {"frequency_cm-1": 532, "symmetry": "Bu (⊥ b)", "relative_intensity": 3, "raman_active": false, "kinetic_energy": "O 76%, P 23%"}, {"frequency_cm-1": 533, "symmetry": "Ag", "relative_intensity": null, "raman_active": true, "kinetic_energy": "O 74%, P 24%"}, {"frequency_cm-1": 533, "symmetry": "Au (∥ b)", "relative_intensity": 1, "raman_active": false, "kinetic_energy": "O 75%, P 24%"}, {"frequency_cm-1": 536, "symmetry": "Bg", "relative_intensity": null, "raman_active": true, "kinetic_energy": "O 76%, P 23%"}, {"frequency_cm-1": 540, "symmetry": "Ag", "relative_intensity": null, "raman_active": true, "kinetic_energy": "O 71%, P 29%"}, {"frequency_cm-1": 541, "symmetry": "Au (∥ b)", "relative_intensity": 4, "raman_active": false, "kinetic_energy": "O 66%, P 33%"}, {"frequency_cm-1": 549, "symmetry": "Bu (⊥ b)", "relative_intensity": 11, "raman_active": false, "kinetic_energy": "O 67%, P 32%"}, {"frequency_cm-1": 552, "symmetry": "Bg", "relative_intensity": null, "raman_active": true, "kinetic_energy": "O 75%, P 24%"}, {"frequency_cm-1": 557, "symmetry": "Au (∥ b)", "relative_intensity": 3, "raman_active": false, "kinetic_energy": "O 77%, P 22%"}, {"frequency_cm-1": 557, "symmetry": "Bu (⊥ b)", "relative_intensity": 2, "raman_active": false, "kinetic_energy": "O 79%, P 21%"}, {"frequency_cm-1": 557, "symmetry": "Ag", "relative_intensity": null, "raman_active": true, "kinetic_energy": "O 75%, P 25%"}, {"frequency_cm-1": 565, "symmetry": "Bg", "relative_intensity": null, "raman_active": true, "kinetic_energy": "O 70%, P 29%"}, {"frequency_cm-1": 590, "symmetry": "Au (∥ b)", "relative_intensity": 0, "raman_active": false, "kinetic_energy": "O 75%, P 24%"}, {"frequency_cm-1": 593, "symmetry": "Bu (⊥ b)", "relative_intensity": 1, "raman_active": false, "kinetic_energy": "O 76%, P 23%"}, {"frequency_cm-1": 594, "symmetry": "Ag", "relative_intensity": null, "raman_active": true, "kinetic_energy": "O 76%, P 23%"}, {"frequency_cm-1": 594, "symmetry": "Bg", "relative_intensity": null, "raman_active": true, "kinetic_energy": "O 77%, P 23%"}, {"frequency_cm-1": 673, "symmetry": "Bu (⊥ b)", "relative_intensity": 3, "raman_active": false, "kinetic_energy": "O 61%, P 39%"}, {"frequency_cm-1": 674, "symmetry": "Au (∥ b)", "relative_intensity": 0, "raman_active": false, "kinetic_energy": "O 60%, P 40%"}, {"frequency_cm-1": 679, "symmetry": "Ag", "relative_intensity": null, "raman_active": true, "kinetic_energy": "O 58%, P 42%"}, {"frequency_cm-1": 680, "symmetry": "Bg", "relative_intensity": null, "raman_active": true, "kinetic_energy": "O 60%, P 40%"}, {"frequency_cm-1": 706, "symmetry": "Ag", "relative_intensity": null, "raman_active": true, "kinetic_energy": "P 59%, O 41%"}, {"frequency_cm-1": 707, "symmetry": "Bg", "relative_intensity": null, "raman_active": true, "kinetic_energy": "P 59%, O 41%"}, {"frequency_cm-1": 713, "symmetry": "Au (∥ b)", "relative_intensity": 0, "raman_active": false, "kinetic_energy": "P 58%, O 42%"}, {"frequency_cm-1": 714, "symmetry": "Bu (⊥ b)", "relative_intensity": 3, "raman_active": false, "kinetic_energy": "P 59%, O 41%"}, {"frequency_cm-1": 741, "symmetry": "Bu (⊥ b)", "relative_intensity": 8, "raman_active": false, "kinetic_energy": "O 50%, P 50%"}, {"frequency_cm-1": 745, "symmetry": "Ag", "relative_intensity": null, "raman_active": true, "kinetic_energy": "O 51%, P 49%"}, {"frequency_cm-1": 746, "symmetry": "Bg", "relative_intensity": null, "raman_active": true, "kinetic_energy": "P 50%, O 50%"}, {"frequency_cm-1": 747, "symmetry": "Au (∥ b)", "relative_intensity": 0, "raman_active": false, "kinetic_energy": "O 51%, P 49%"}, {"frequency_cm-1": 784, "symmetry": "Au (∥ b)", "relative_intensity": 0, "raman_active": false, "kinetic_energy": "P 76%, O 24%", "motion": "stretches P–O"}, {"frequency_cm-1": 785, "symmetry": "Bu (⊥ b)", "relative_intensity": 10, "raman_active": false, "kinetic_energy": "P 76%, O 24%", "motion": "stretches P–O"}, {"frequency_cm-1": 790, "symmetry": "Ag", "relative_intensity": null, "raman_active": true, "kinetic_energy": "P 74%, O 26%", "motion": "stretches P–O"}, {"frequency_cm-1": 794, "symmetry": "Bg", "relative_intensity": null, "raman_active": true, "kinetic_energy": "P 74%, O 26%", "motion": "stretches P–O"}, {"frequency_cm-1": 927, "symmetry": "Au (∥ b)", "relative_intensity": 0, "raman_active": false, "kinetic_energy": "O 86%", "motion": "stretches P–O"}, {"frequency_cm-1": 927, "symmetry": "Ag", "relative_intensity": null, "raman_active": true, "kinetic_energy": "O 86%", "motion": "stretches P–O"}, {"frequency_cm-1": 927, "symmetry": "Bu (⊥ b)", "relative_intensity": 67, "raman_active": false, "kinetic_energy": "O 86%", "motion": "stretches P–O"}, {"frequency_cm-1": 927, "symmetry": "Bg", "relative_intensity": null, "raman_active": true, "kinetic_energy": "O 86%", "motion": "stretches P–O"}, {"frequency_cm-1": 1031, "symmetry": "Bu (⊥ b)", "relative_intensity": 52, "raman_active": false, "kinetic_energy": "O 79%, P 21%", "motion": "stretches P–O"}, {"frequency_cm-1": 1035, "symmetry": "Ag", "relative_intensity": null, "raman_active": true, "kinetic_energy": "O 75%, P 25%", "motion": "stretches P–O"}, {"frequency_cm-1": 1044, "symmetry": "Bg", "relative_intensity": null, "raman_active": true, "kinetic_energy": "O 75%, P 24%", "motion": "stretches P–O"}, {"frequency_cm-1": 1045, "symmetry": "Au (∥ b)", "relative_intensity": 100, "raman_active": false, "kinetic_energy": "O 78%, P 22%", "motion": "stretches P–O"}, {"frequency_cm-1": 1049, "symmetry": "Ag", "relative_intensity": null, "raman_active": true, "kinetic_energy": "O 79%, P 21%", "motion": "stretches P–O"}, {"frequency_cm-1": 1056, "symmetry": "Au (∥ b)", "relative_intensity": 4, "raman_active": false, "kinetic_energy": "O 76%, P 24%", "motion": "stretches P–O"}, {"frequency_cm-1": 1059, "symmetry": "Bg", "relative_intensity": null, "raman_active": true, "kinetic_energy": "O 79%, P 21%", "motion": "stretches P–O"}, {"frequency_cm-1": 1065, "symmetry": "Bu (⊥ b)", "relative_intensity": 2, "raman_active": false, "kinetic_energy": "O 86%", "motion": "stretches P–O"}, {"frequency_cm-1": 1066, "symmetry": "Bu (⊥ b)", "relative_intensity": 18, "raman_active": false, "kinetic_energy": "O 78%, P 22%", "motion": "stretches P–O"}, {"frequency_cm-1": 1067, "symmetry": "Au (∥ b)", "relative_intensity": 0, "raman_active": false, "kinetic_energy": "O 87%", "motion": "stretches P–O"}, {"frequency_cm-1": 1069, "symmetry": "Bg", "relative_intensity": null, "raman_active": true, "kinetic_energy": "O 88%", "motion": "stretches P–O"}, {"frequency_cm-1": 1069, "symmetry": "Ag", "relative_intensity": null, "raman_active": true, "kinetic_energy": "O 88%", "motion": "stretches P–O"}, {"frequency_cm-1": 1103, "symmetry": "Bu (⊥ b)", "relative_intensity": 47, "raman_active": false, "kinetic_energy": "O 82%, P 18%", "motion": "stretches P–O"}, {"frequency_cm-1": 1104, "symmetry": "Ag", "relative_intensity": null, "raman_active": true, "kinetic_energy": "O 81%, P 19%", "motion": "stretches P–O"}, {"frequency_cm-1": 1104, "symmetry": "Au (∥ b)", "relative_intensity": 7, "raman_active": false, "kinetic_energy": "O 80%, P 19%", "motion": "stretches P–O"}, {"frequency_cm-1": 1106, "symmetry": "Bg", "relative_intensity": null, "raman_active": true, "kinetic_energy": "O 81%, P 19%", "motion": "stretches P–O"}, {"frequency_cm-1": 1112, "symmetry": "Bu (⊥ b)", "relative_intensity": 0, "raman_active": false, "kinetic_energy": "O 76%, P 24%", "motion": "stretches P–O"}, {"frequency_cm-1": 1113, "symmetry": "Au (∥ b)", "relative_intensity": 24, "raman_active": false, "kinetic_energy": "O 76%, P 24%", "motion": "stretches P–O"}, {"frequency_cm-1": 1116, "symmetry": "Bg", "relative_intensity": null, "raman_active": true, "kinetic_energy": "O 74%, P 26%", "motion": "stretches P–O"}, {"frequency_cm-1": 1117, "symmetry": "Ag", "relative_intensity": null, "raman_active": true, "kinetic_energy": "O 81%, P 19%", "motion": "stretches P–O"}, {"frequency_cm-1": 1119, "symmetry": "Ag", "relative_intensity": null, "raman_active": true, "kinetic_energy": "O 74%, P 26%", "motion": "stretches P–O"}, {"frequency_cm-1": 1122, "symmetry": "Au (∥ b)", "relative_intensity": 0, "raman_active": false, "kinetic_energy": "O 80%, P 20%", "motion": "stretches P–O"}, {"frequency_cm-1": 1122, "symmetry": "Bg", "relative_intensity": null, "raman_active": true, "kinetic_energy": "O 79%, P 21%", "motion": "stretches P–O"}, {"frequency_cm-1": 1127, "symmetry": "Bu (⊥ b)", "relative_intensity": 0, "raman_active": false, "kinetic_energy": "O 79%, P 21%", "motion": "stretches P–O"}, {"frequency_cm-1": 1156, "symmetry": "Bu (⊥ b)", "relative_intensity": 2, "raman_active": false, "kinetic_energy": "O 68%, P 32%", "motion": "stretches P–O"}, {"frequency_cm-1": 1158, "symmetry": "Au (∥ b)", "relative_intensity": 0, "raman_active": false, "kinetic_energy": "O 69%, P 31%", "motion": "stretches P–O"}, {"frequency_cm-1": 1170, "symmetry": "Bg", "relative_intensity": null, "raman_active": true, "kinetic_energy": "O 67%, P 33%", "motion": "stretches P–O"}, {"frequency_cm-1": 1170, "symmetry": "Ag", "relative_intensity": null, "raman_active": true, "kinetic_energy": "O 68%, P 32%", "motion": "stretches P–O"}, {"frequency_cm-1": 1201, "symmetry": "Bu (⊥ b)", "relative_intensity": 18, "raman_active": false, "kinetic_energy": "O 57%, P 43%", "motion": "stretches P–O"}, {"frequency_cm-1": 1204, "symmetry": "Au (∥ b)", "relative_intensity": 0, "raman_active": false, "kinetic_energy": "O 57%, P 43%", "motion": "stretches P–O"}, {"frequency_cm-1": 1211, "symmetry": "Ag", "relative_intensity": null, "raman_active": true, "kinetic_energy": "O 56%, P 44%", "motion": "stretches P–O"}, {"frequency_cm-1": 1218, "symmetry": "Bg", "relative_intensity": null, "raman_active": true, "kinetic_energy": "O 57%, P 43%", "motion": "stretches P–O"}, {"frequency_cm-1": 1228, "symmetry": "Ag", "relative_intensity": null, "raman_active": true, "kinetic_energy": "O 55%, P 45%", "motion": "stretches P–O"}, {"frequency_cm-1": 1237, "symmetry": "Bu (⊥ b)", "relative_intensity": 38, "raman_active": false, "kinetic_energy": "O 55%, P 45%", "motion": "stretches P–O"}, {"frequency_cm-1": 1237, "symmetry": "Bg", "relative_intensity": null, "raman_active": true, "kinetic_energy": "O 56%, P 44%", "motion": "stretches P–O"}, {"frequency_cm-1": 1240, "symmetry": "Bg", "relative_intensity": null, "raman_active": true, "kinetic_energy": "O 55%, P 44%", "motion": "stretches P–O"}, {"frequency_cm-1": 1248, "symmetry": "Bu (⊥ b)", "relative_intensity": 52, "raman_active": false, "kinetic_energy": "O 55%, P 45%", "motion": "stretches P–O"}, {"frequency_cm-1": 1249, "symmetry": "Au (∥ b)", "relative_intensity": 29, "raman_active": false, "kinetic_energy": "O 55%, P 45%", "motion": "stretches P–O"}, {"frequency_cm-1": 1253, "symmetry": "Au (∥ b)", "relative_intensity": 7, "raman_active": false, "kinetic_energy": "O 56%, P 44%", "motion": "stretches P–O"}, {"frequency_cm-1": 1253, "symmetry": "Ag", "relative_intensity": null, "raman_active": true, "kinetic_energy": "O 56%, P 43%", "motion": "stretches P–O"}, {"frequency_cm-1": 1261, "symmetry": "Ag", "relative_intensity": null, "raman_active": true, "kinetic_energy": "O 54%, P 46%", "motion": "stretches P–O"}, {"frequency_cm-1": 1307, "symmetry": "Au (∥ b)", "relative_intensity": 4, "raman_active": false, "kinetic_energy": "O 55%, P 45%", "motion": "stretches P–O"}, {"frequency_cm-1": 1307, "symmetry": "Bu (⊥ b)", "relative_intensity": 0, "raman_active": false, "kinetic_energy": "O 56%, P 44%", "motion": "stretches P–O"}, {"frequency_cm-1": 1313, "symmetry": "Bg", "relative_intensity": null, "raman_active": true, "kinetic_energy": "O 55%, P 45%", "motion": "stretches P–O"}]}, "ground_state": {"method": "r²SCAN", "program": "dft", "energy_above_hull_meV_per_atom": 0, "magnetic_order": "none"}, "notes_on_the_results": {"notes": ["The Born charges, as means over directions and each element's atoms, are 2.53 for Ca, 3.58 for P and −1.62 for O. A line's dipole needn't follow from the mean Born charges, since their principal values run from −3.38 to −0.87 for O."]}, "run_times": {"this_property": ["r²SCAN DFPT Γ-point phonons, permittivity and Born charges with their ground state (72 atoms, 12 k-points, further k-points of its own for the field's response): 11 min on 16 vCPUs (Intel Xeon)."]}}